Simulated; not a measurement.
{"fragment": "CCCCC", "formula": "C5", "face": "TaSi₂(10-12)", "about": "Part of a survey of atoms and small clusters of C, B, Si and P, some with N or O, which a precursor or co-reactant might leave in the thermal atomic layer deposition of TaSi2 on itself. The slab was cut from the crystal at rev-vdW-DF2's lattice (a = 4.800, c = 6.586 Å), and is 7.6 Å thick, with its lowest 52% of atoms held and Si outermost. In rev-vdW-DF2 it had the lowest surface energy of 24 endings of 6 low-index faces that aren't polar, each in its smallest cell, at chemical potentials midway between those of the film's equilibria with its two neighbouring solids. In rev-vdW-DF2's tests of this slab with Cl, CO and an adatom, a finer k-mesh than the energies' moved an energy of adsorption by up to 0.009 eV (0.6%), a wider cell (where the site was the same) by 0.01 eV (0.7%), and more held layers by 0.06 eV (3.8%), where the percentages are of those energies' mean size.", "method": "Plane-wave PAW DFT. rev-vdW-DF2 made the structures and vibrations, from starts that learned potentials proposed, and r²SCAN+rVV10, optB88-vdW and RPBE are single points on those structures. optB88-vdW is close kin to rev-vdW-DF2, so their agreement shows little, and RPBE has no dispersion, so it binds large fragments too weakly. A star marks what is adsorbed. Each fragment is alone in its cell on a clean face, where a film that grows is crowded and rough. Energies are electronic, with no zero-point energy unless they say so. The slab is Ta27Si60, with its lowest 45 atoms held, in a cell of 1.53 nm² by 22.5 Å, with a dipole correction. Its k-mesh is 2×2 shifted for structures and 3×3 shifted for energies, which are extrapolated from a Gaussian smearing of 0.2 eV. Each energy had a search for lower electronic states. rev-vdW-DF2's also tested for a magnet, and the other methods have spin only where it found one. Free molecules and solids were relaxed in rev-vdW-DF2 too, in cells and meshes of their own, and each method has one cutoff for them and the slab. Atoms count as bonded within 1.22 times the sum of their covalent radii plus 0.1 Å, and hollows of different stacking aren't told apart. Wavenumbers are with the slab held still, so by the reduced mass the stretch of a bond to one of its atoms is too low, by up to about half where that atom is much the lighter.", "search": "The learned potential PET-MAD relaxed 112 starts, which were made by docking it at random sites. It then tried 96 changes to the lowest. Another learned potential relaxed 144 more starts. DFT relaxed 5 of the proposed structures.", "known_errors": ["Against 9 binding energies of H, O and small molecules on Ru, Rh and Ir, derived from measurements, the mean absolute error was 0.33 eV (29% of the mean size) in rev-vdW-DF2, 0.49 (43%) in r²SCAN+rVV10, 0.33 (29%) in optB88-vdW and 0.29 (25%) in RPBE. In rev-vdW-DF2, all of them were too strong. RPBE's error is mostly that of NH₃ and two alkanes, which it binds too weakly or not at all. In rev-vdW-DF2, 7 differences between them of over 0.2 eV (0.61 on average) were 25% off, and 100% had the right sign. So rev-vdW-DF2 missed our pass mark (0.2 eV and 25%, with differences under 50% off and 85% right in sign). Trends between faces are barely tested. No measured case had a halogen, a precursor or a large ligand, or was on Mo or a compound.", "No measured case had B, Si, P, a bare cluster or a C–C scission, and the error in an energy of formation grows with each atom.", "A random 75 early fragments were searched again, about three times as hard and from another seed. In rev-vdW-DF2 that found a state over 0.1 eV lower (3% of a mean formation energy) in 6 of them, by at most 0.8 eV. The larger ones among them had had about 50 to 65 starts on PET-MAD, where later ones have 112."], "first_starts_that_became_something_else_on_PET-MAD": {"ring-C5*": 2}, "formation_energy_eV": {"reaction": "5 CH4(g) → CCCCC* + 10 H2(g)", "rev-vdW-DF2": 7.83, "r²SCAN+rVV10": 8.88, "optB88-vdW": 7.85, "RPBE": 9.47, "range": "1.64 eV, 19% of their mean size (1.05 eV without RPBE)", "signs": "agree"}, "formation_energy_per_atom_eV": {"rev-vdW-DF2": 1.57, "r²SCAN+rVV10": 1.78, "optB88-vdW": 1.57, "RPBE": 1.89}, "in_rev-vdW-DF2": {"bonded": "C to 2 Si and 1 Ta; C to 1 Ta; C to 1 Si and 1 Ta (×2); C to 1 Si and 2 Ta", "bonds_to_the_slab_Å": {"C1–Si(s)": [1.89, 1.92], "C1–Ta(s)": [2.33], "C2–Ta(s)": [2.26], "C3–Si(s)": [2.01], "C3–Ta(s)": [2.35], "C4–Si(s)": [2.0], "C4–Ta(s)": [2.21], "C5–Si(s)": [1.85], "C5–Ta(s)": [2.2, 2.32]}, "own_bonds_Å": {"C1–C2": 1.39, "C2–C3": 1.45, "C3–C4": 1.47, "C4–C5": 1.42}, "bader_charge_e": -4.43, "bader_charges_e": {"C1": -1.43, "C2": -0.41, "C3": -0.66, "C4": -0.64, "C5": -1.28}, "work_function_eV": {"clean": 4.94, "with_it": 4.9}, "d_band_centre_of_the_bonded_atoms_when_clean_eV": 0.6, "largest_move_of_a_slab_atom_Å": 0.47, "wavenumbers_cm-1": "316 354 375 422 466 485 536 560 606 641 649 913 1019 1228 1355", "poses_and_their_eV_above_it_on_the_structures_mesh": [["C to 2 Si and 1 Ta; C to 1 Ta; C to 1 Si and 1 Ta (×2); C to 1 Si and 2 Ta", 0.0], ["C to 2 Si and 1 Ta (×2); C to 1 Si and 1 Ta; C to 2 Ta; C to 1 Ta", 0.06], ["C to 2 Si and 1 Ta; C to 1 Si and 1 Ta (×2); C to 2 Ta; C to 2 Si and 2 Ta", 0.07], ["C to 2 Si and 1 Ta; C to 1 Si and 1 Ta (×2); C to 2 Ta; C to 2 Si and 2 Ta", 0.13], ["C to 2 Si and 1 Ta; C to 1 Si and 1 Ta (×3); C to 1 Ta", 0.18]], "structure_Å": "C1 0.00 0.00 0.27; C2 0.84 -1.10 0.35; C3 2.24 -1.38 0.63; C4 2.41 -2.83 0.77; C5 3.62 -3.54 0.53; Ta(s) -0.22 -1.33 -1.63; Si(s) 0.67 1.53 -0.60; Si(s) -1.92 -0.03 0.10; Ta(s) 2.83 -2.47 -1.37; Si(s) 3.49 -0.07 -0.25; Si(s) 0.72 -3.50 -0.06; Ta(s) 4.14 -5.28 -0.72; Si(s) 5.25 -2.76 0.16"}, "run_times": ["a search for a fragment's poses with the learned potential PET-MAD (92 atoms): 936 s on 16 vCPUs (Intel Xeon).", "relaxations with a learned potential, and not DFT (92 atoms): 22 s on one shared H100.", "rev-vdW-DF2 relaxation of a slab, 6 runs (87 to 92 atoms): 36 to 151 s each on 16 vCPUs (AMD EPYC).", "rev-vdW-DF2 single point on a slab, with a search for lower electronic states, 4 runs (87 to 92 atoms): 24 to 941 s each on 16 vCPUs (AMD EPYC, Intel Xeon).", "r²SCAN+rVV10 single point on a slab, with a search for lower electronic states, 2 runs (87 to 92 atoms): 109 to 191 s each on 16 vCPUs (AMD EPYC).", "optB88-vdW single point on a slab, with a search for lower electronic states, 2 runs (87 to 92 atoms): 45 to 109 s each on 16 vCPUs (AMD EPYC, Intel Xeon).", "RPBE single point on a slab, with a search for lower electronic states, 2 runs (87 to 92 atoms): 39 to 58 s each on 16 vCPUs (AMD EPYC).", "rev-vdW-DF2 force constants of an adsorbate by finite differences in the DFT code (92 atoms): 606 s on 16 vCPUs (AMD EPYC)."]}